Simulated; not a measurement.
{"formula": "Sc5Pd2Pt5", "space_group": "C2/m", "property": "plasma frequency and Fermi velocity", "method": {"name": "r²SCAN", "program": "The DFT code and BoltzTraP2 26.3.1", "known_error": "In our tests on 28 metals, its plasma frequencies missed the measured ones by 13% in the median and were mostly too high, most of all in the magnets Fe and FeSn, at 1.7 and 2.6 times the measured."}, "notes": ["BoltzTraP2 interpolated the bands from 5968 irreducible k-points. The sums over the Fermi surface are at 300 K, without spin–orbit coupling. The plasma frequency is Drude's, unscreened. All electrons are taken to have one mean free path λ, which isn't calculated. Correlations that make electrons heavier are left out."], "structure": {"cell": {"a": 8.04, "b": 4.603, "c": 11.246, "beta": 87.91}, "sites": [["Sc", "2a", 0, 0, 0], ["Sc", "4i", 0.3433, 0, 0.8374], ["Sc", "4i", 0.3053, 0, 0.3639], ["Pd", "4i", -0.0193, 0, 0.2492], ["Pt", "2c", 0, 0, 0.5], ["Pt", "4i", 0.3695, 0, 0.6076], ["Pt", "4i", 0.3266, 0, 0.0951]], "relaxed_in": "r²SCAN", "starting_structure": "a calculated one from the Alexandria database"}, "values": {"plasma_frequency_eV": 3.8, "rms_fermi_velocity_1e5_m_per_s": 4.34, "resistivity_times_mean_free_path_1e-16_ohm_m2": 16.2, "lowest_plasma_frequency_eV": 3.35, "highest_plasma_frequency_eV": 4.13, "resistivity_times_mean_free_path_along_best_axis_1e-16_ohm_m2": 13.7, "resistivity_times_mean_free_path_along_worst_axis_1e-16_ohm_m2": 20.6}, "ground_state": {"method": "r²SCAN", "program": "dft", "energy_above_hull_meV_per_atom": 71, "magnetic_order": "none"}, "notes_on_the_results": {"notes": ["The plasma frequency is 4.13 eV along b, 3.89 at 17° from a and 3.35 at 17° from the normal to the ab plane, with a root mean square of 3.80. On their own k-mesh, these sums have 0.51 states per eV and atom at the Fermi level.", "The resistivity times λ is 13.7 × 10⁻¹⁶ Ω m² along b, 15.7 at 14° from a and 20.6 at 14° from the normal to the ab plane, with a harmonic mean of 16.2."]}, "run_times": {"this_property": ["r²SCAN single point with band energies, 16 runs (12 atoms, 243 k-points): from 15 s (bands at 105 k-points) to 43 s (bands at 995 k-points) on 16 vCPUs, summing to 7.9 min.", "BoltzTraP2, band interpolation and Boltzmann transport, 4 runs (12 atoms, 5 bands): from 3 s (105 irreducible k-points) to 17 s (2,046 irreducible k-points) on 4 vCPUs (AMD EPYC), summing to 27 s.", "BoltzTraP2, band interpolation and Boltzmann transport (12 atoms, 5 bands, 5,968 irreducible k-points): 99 s on 32 vCPUs (AMD EPYC).", "Together these used 3.0 vCPU-hours."]}}